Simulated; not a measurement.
{"formula": "Mg2As2O7", "space_group": "C2/m", "property": "Seebeck coefficient against doping and temperature", "of": {"carriers": "holes"}, "method": {"name": "Boltzmann equation at a constant relaxation time, on r²SCAN's bands with spin–orbit coupling", "program": "The DFT code and BoltzTraP2 26.3.1"}, "notes": ["BoltzTraP2 interpolated the bands from 220 k-points that symmetry leaves distinct, and misses further points near the edges by about 1 meV.", "Each mass is that of one parabolic band with as many holes and the same conductivity or Seebeck coefficient.", "The values without an axis are for grains of all orientations side by side. In so low a symmetry the axes are the conductivity's principal ones, which are found anew at each doping and temperature.", "While one sign of carrier conducts, the coefficient depends on how the relaxation time changes with energy, and not on its length. The second set of values has scattering in proportion to the density of states, which in doped crystals missed measurements by more, nearly always falling short, and sometimes had the wrong sign.", "Doping only moves the Fermi level in the static crystal's bands, which is crude at 10²¹ per cm³. Phonon drag and polarons are left out, and whether the crystal can be so doped or so heated isn't calculated.", "The remaining notes are on the crystal's structure and ground state.", "The gap in r²SCAN is typically 20 to 30% too narrow, by our tests."], "caution": "Some of these results are doubtful; see the notes after them.", "values": {"net_doping_per_cm3": [1e+18, 1e+19, 1e+20, 1e+21], "seebeck_coefficient_microvolt_per_K": {"300 K": [662, 464, 276, 123], "600 K": [777, 578, 382, 195], "900 K": [833, 635, 437, 243]}, "seebeck_coefficient_with_scattering_by_density_of_states_microvolt_per_K": {"300 K": [554, 357, 171, 45], "600 K": [681, 483, 287, 110], "900 K": [752, 554, 356, 166]}, "seebeck_coefficient_by_axis_microvolt_per_K": {"best conducting": {"300 K": [638, 441, 252, 103], "600 K": [755, 557, 360, 177], "900 K": [816, 618, 420, 229]}, "second": {"300 K": [722, 524, 330, 152], "600 K": [805, 606, 408, 214], "900 K": [845, 646, 448, 251]}, "third": {"300 K": [682, 485, 295, 136], "600 K": [796, 597, 400, 212], "900 K": [852, 654, 456, 262]}}, "conductivity_over_relaxation_time_1e18_per_ohm_m_s": {"300 K": [0.012, 0.12, 1.2, 9.4], "600 K": [0.0077, 0.077, 0.76, 6.6], "900 K": [0.0053, 0.053, 0.52, 4.8]}, "conductivity_over_relaxation_time_by_axis_1e18_per_ohm_m_s": {"best conducting": {"300 K": [0.024, 0.23, 2.2, 15], "600 K": [0.012, 0.12, 1.2, 9.7], "900 K": [0.0076, 0.076, 0.75, 6.7]}, "second": {"300 K": [0.0068, 0.068, 0.7, 7.6], "600 K": [0.0061, 0.061, 0.61, 5.8], "900 K": [0.0046, 0.046, 0.45, 4.3]}, "third": {"300 K": [0.0066, 0.066, 0.65, 5.8], "600 K": [0.0048, 0.048, 0.48, 4.4], "900 K": [0.0036, 0.036, 0.36, 3.4]}}, "fermi_level_below_the_valence_band_top_eV": {"300 K": [-0.13, -0.07, -0.01, 0.08], "600 K": [-0.34, -0.22, -0.1, 0.03], "900 K": [-0.58, -0.4, -0.22, -0.04]}, "conductivity_mass_in_electron_masses": {"300 K": [2.3, 2.3, 2.4, 3.0], "600 K": [3.7, 3.7, 3.7, 4.2], "900 K": [5.4, 5.4, 5.4, 5.9]}, "seebeck_mass_in_electron_masses": {"300 K": [3.7, 3.7, 3.9, 4.7], "600 K": [4.5, 4.5, 4.5, 4.6], "900 K": [4.6, 4.6, 4.6, 4.6]}, "highest_power_factor_over_relaxation_time_1e10_W_per_m_K2_s": {"300 K": 14, "600 K": 25, "900 K": 28}, "doping_at_that_power_factor_per_cm3": {"300 K": 8e+20, "600 K": 1e+21, "900 K": 1e+21}, "seebeck_coefficient_at_that_power_factor_microvolt_per_K": {"300 K": 138, "600 K": 195, "900 K": 243}, "gap_of_these_bands_eV": 4.31}, "structure": {"cell": {"a": 6.564, "b": 8.528, "c": 4.773, "beta": 103.41}, "sites": [["Mg", "4g", 0, 0.3109, 0], ["As", "4i", 0.2344, 0, 0.4014], ["O", "2c", 0, 0, 0.5], ["O", "4i", 0.4025, 0, 0.7255], ["O", "8j", 0.2338, 0.1639, 0.2093]], "relaxed_in": "r²SCAN", "starting_structure": "a measured one from the Crystallography Open Database"}, "ground_state": {"method": "r²SCAN", "program": "dft", "energy_above_hull_meV_per_atom": 0, "magnetic_order": "none"}, "notes_on_the_results": {"notes": ["The bands have a gap of 4.31 eV, against a gap of 4.31 eV without spin–orbit coupling.", "Within 0.3 eV of their top, the valence bands have maxima at Γ (one valley), at the zone-boundary point k = (0, 0, 0.5) (one valley, 0.04 eV lower), at a point near k = (0.03, 0, 0.31) (2 valleys, 0.20 eV lower), at a point near k = (0.06, 1, −0.35) (2 valleys, 0.26 eV lower) and further off at other points. Here k is in the reciprocal axes of the conventional cell. Valleys with a barrier of under 15 meV between them count as one.", "The highest power factor is sought among the dopings of 10¹⁷ to 10²¹ per cm³ that give the coefficient the carriers' own sign, and leave the Fermi level within 0.5 eV of the gap. At 600 and 900 K it is still rising at one of those limits."], "on_the_method": {"known_error": "In our only tests with gaps over 1 eV in r²SCAN, on three oxides and TiCoSb, whose gaps reach 2.2 eV, it fell short of all 14 measured coefficients, typically by a third."}}, "run_times": {"this_property": ["r²SCAN+SOC single point with band energies, 3 runs (11 atoms, 80 k-points): from 6 s (bands at 40 k-points) to 15 s (bands at 116 k-points) on 16 vCPUs (AMD EPYC), summing to 31 s.", "BoltzTraP2, band interpolation and Boltzmann transport (11 atoms, 9 bands, 220 irreducible k-points): 7 s on 4 vCPUs (AMD EPYC).", "BoltzTraP2, band interpolation and search for valleys (11 atoms, 9 bands, 220 irreducible k-points): 4 s on 4 vCPUs (AMD EPYC).", "Together these used 9.0 vCPU-minutes."]}}